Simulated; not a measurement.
{"formula": "Ni6(P3O10)(P2O7)2", "space_group": "P2_1/m", "property": "relaxed structure and formation energy", "method": {"name": "r²SCAN+U (U = 2.4 eV on Ni)", "program": "dft", "known_error": "On oxides and halides with a U in our tests, it missed measured formation enthalpies by 0.03 eV per atom and volumes by 1% on average. Its competing phases and elements may have used any of our builds. Put on one zero, their energies agreed within 0.13 meV per atom in nine of ten, but about one magnetic run in fifty ended in another state."}, "notes": ["The hull is built from a list of measured and predicted phases of these elements, in the same method. Most of those were relaxed by a learned potential and then loosely by DFT, which in a few left the potential's cell as it was.", "The energies of the metals with a U, and of O₂, F₂ and Cl₂, each have a shift that is fitted to measured formation enthalpies.", "The states at the Fermi level are averaged over about 0.1 eV.", "A label such as Ni1 counts that element's sites, in the structure's order.", "The formation energy is relative to Ni's fitted energy, black P (measured enthalpies usually start from red P or else from white P, which lies higher) and O₂'s fitted energy.", "Our list of phases has no other structure of this formula, so none was compared.", "The relaxed crystal is itself among the listed phases, one from the Materials Project.", "r²SCAN+U can choose the wrong magnetic order, or give one to a crystal that really has none."], "caution": "Some of these results are doubtful; see the notes after them.", "structure": {"cell": {"a": 5.225, "b": 26.331, "c": 6.305, "beta": 107.32}, "sites": [["Ni", "4f", 0.154, 0.1861, 0.2693], ["Ni", "4f", 0.2335, 0.0545, 0.6937], ["Ni", "4f", 0.1704, 0.5996, 0.092], ["P", "2e", 0.5879, 0.25, 0.1018], ["P", "4f", 0.2821, 0.1697, 0.8019], ["P", "4f", 0.3159, 0.0257, 0.2049], ["P", "4f", 0.2909, 0.6073, 0.6304], ["O", "2e", 0.3978, 0.25, 0.241], ["O", "2e", 0.8854, 0.25, 0.2092], ["O", "4f", 0.0899, 0.1651, 0.9431], ["O", "4f", 0.1582, 0.1938, 0.5817], ["O", "4f", 0.1471, 0.05, 0.9866], ["O", "4f", 0.1137, 0.5941, 0.3946], ["O", "4f", 0.1867, 0.0314, 0.3872], ["O", "4f", 0.1199, 0.6243, 0.776], ["O", "4f", 0.4312, 0.1197, 0.7923], ["O", "4f", 0.394, 0.5288, 0.1689], ["O", "4f", 0.3994, 0.5528, 0.7307], ["O", "4f", 0.4811, 0.1412, 0.3667], ["O", "4f", 0.5313, 0.2031, 0.9417]], "relaxed_in": "r²SCAN+U (U = 2.4 eV on Ni)", "before_relaxation": {"source": "a calculated one from the Materials Project", "space_group": "P2_1/m", "cell": {"a": 5.249, "b": 26.399, "c": 6.39, "beta": 107.2}, "sites": [["Ni", "4f", 0.1197, 0.1861, 0.2743], ["Ni", "4f", 0.1926, 0.0488, 0.6898], ["Ni", "4f", 0.2021, 0.5983, 0.0884], ["P", "2e", 0.5431, 0.25, 0.0989], ["P", "4f", 0.2457, 0.1681, 0.8037], ["P", "4f", 0.2909, 0.024, 0.205], ["P", "4f", 0.316, 0.6105, 0.6182], ["O", "2e", 0.3427, 0.25, 0.2287], ["O", "2e", 0.8381, 0.25, 0.2161], ["O", "4f", 0.0598, 0.1631, 0.9497], ["O", "4f", 0.1136, 0.1929, 0.5867], ["O", "4f", 0.1215, 0.0481, 0.9885], ["O", "4f", 0.1387, 0.5951, 0.3879], ["O", "4f", 0.1401, 0.023, 0.3761], ["O", "4f", 0.1429, 0.623, 0.7686], ["O", "4f", 0.3949, 0.1182, 0.7879], ["O", "4f", 0.4129, 0.5273, 0.1713], ["O", "4f", 0.4481, 0.5575, 0.7133], ["O", "4f", 0.4782, 0.1495, 0.3844], ["O", "4f", 0.4945, 0.2027, 0.9396]]}}, "values": {"formation_energy_eV_per_atom": -2.07, "energy_above_hull_meV_per_atom": 29, "band_gap_eV": 0.0, "states_at_fermi_level_per_eV_per_atom": 0.27, "unenhanced_sommerfeld_coefficient_mJ_per_K2_per_mol_of_atoms": 0.64, "density_g_per_cm3": 3.82, "volume_Å3_per_atom": 11.19, "magnetic_order": "ferromagnetic", "kind_of_order_is_decided_in_this_method": false, "net_moment_μB_per_formula_unit": 11.95, "dimensions_of_bonding": 3, "is_polar": false, "nearest_neighbours_Å": {"P–O": 1.49, "Ni–O": 1.97}, "neighbours": {"Ni1 and Ni3": "6 O at 1.97 to 2.18 Å", "Ni2": "5 O at 1.97 to 2.03 Å", "P1, P2, P3 and P4": "4 O at 1.49 to 1.60 Å", "O1, O2, O3, O5, O6, O8, O9 and O10": "1 P at 1.50 to 1.54 Å and 2 Ni at 2.00 to 2.18 Å", "O4, O7 and O12": "1 P at 1.49 to 1.50 Å and 1 Ni at 1.97 to 2.02 Å (P–O–Ni 139 to 164°)", "O11 and O13": "2 P at 1.57 to 1.60 Å (134 to 139° apart)"}, "shortest_distances_of_other_pairs_Å": {"Ni–Ni": 3.06}, "lowest_mixture_of_other_formulas": [{"formula": "Ni2P2O7", "space_group": "P2_1/c", "share_of_atoms": 0.743, "formation_energy_eV_per_atom": -2.1, "structure_is_from": "the Materials Project"}, {"formula": "NiP2O6", "space_group": "C2/c", "share_of_atoms": 0.243, "formation_energy_eV_per_atom": -2.215, "structure_is_from": "the Materials Project"}, {"formula": "O2", "share_of_atoms": 0.013}], "energy_above_that_mixture_meV_per_atom": 29}, "notes_on_the_results": {"notes": ["DFT reaches this structure both by itself and after a learned potential has taken the relaxation's first steps. No distortion of lower symmetry was looked for, except any that an order of spins or orbitals brings, so the crystal may be unstable against one.", "Another state ties with parallel spins, which are shown by convention.", "Through its 6 O, Ni1 shares edges with 2 Ni, and corners with 6 P. Through its 5 O, Ni2 shares edges with 2 Ni, and corners with 5 P. Through its 6 O, Ni3 shares edges with 3 Ni, and corners with 6 P. Through its 4 O, P1 shares corners with 4 Ni and 2 P (P–O–P 139°). Through their 4 O, P2 to P4 each share corners with 5 Ni and 1 P (P–O–P 134 to 139°).", "The magnetic order is undecided, since the lowest states are too close to rank with confidence.", "Occupations of the d shells' natural orbitals, out of 1 for each spin, with U = 2.4 eV on Ni: Ni1, majority 1.00 × 4, 0.99 and minority 1.00 × 2, 0.96, 0.13, 0.10; Ni2, majority 1.00 × 3, 0.99, 0.96 and minority 1.00 × 2, 0.98, 0.15, 0.10; Ni3, majority 1.00 × 4, 0.98 and minority 1.00 × 2, 0.98, 0.13, 0.10.", "The electrons with a U may settle in several states, and this is the lowest that a search found in this cell.", "Its Fermi level lies about 0.2 eV below a gap of about 3.4 eV, with 2 holes between them for every 74 atoms. A functional without exact exchange, or a high symmetry, can spread out a carrier that the real crystal traps.", "The crystal comes out as a metal with its U, which suits insulators: a U favours moments, and an order of charges or orbitals that would open a gap can be missed."]}, "run_times": {"relaxation_and_ground_state": ["The learned potential PET-OMat, first guess at the structure, which DFT may not use (74 atoms): 20 s on 4 vCPUs (Intel Xeon).", "r²SCAN+U single point, 4 runs (74 atoms, 20 k-points, spin-polarised): 2.3 to 6.0 min each on 4 vCPUs (Intel Xeon), summing to 15 min.", "r²SCAN+U single point (74 atoms, 140 k-points, spin-polarised): 9 s on one H100 GPU.", "r²SCAN+U single point, 3 runs (spin-polarised): from 21 s (74 atoms, 10 k-points, light settings) to 8.9 min (148 atoms, 72 k-points) on 16 vCPUs, summing to 13 min.", "r²SCAN+U search for the lowest filling of the orbitals (74 atoms, 9 k-points, spin-polarised, light settings): 1.8 min on one H100 GPU.", "r²SCAN+U search for the lowest filling of the orbitals (74 atoms, 9 k-points, spin-polarised, light settings): 9.2 min on 16 vCPUs (AMD EPYC).", "r²SCAN+U single point, 56 runs: from 17 s (74 atoms, 36 k-points, light settings) to 10 min (148 atoms, 72 k-points, spin-polarised) on 16 vCPUs, summing to 2.0 h.", "r²SCAN+U single point, 2 runs (74 atoms, 10 k-points, spin-polarised, light settings): 51 s to 3.2 min each on 4 vCPUs (Intel Xeon).", "r²SCAN+U relaxation, 3 runs (spin-polarised): from 79 s (74 atoms, 20 k-points, 7 steps) to 3.9 min (148 atoms, 24 k-points, 6 steps) on 16 vCPUs (AMD EPYC), summing to 7.1 min.", "r²SCAN+U relaxation, 2 runs (spin-polarised): 2.2 min (74 atoms, 48 k-points, 6 steps) and 11 min (148 atoms, 24 k-points, 7 steps) on 16 vCPUs.", "r²SCAN+U search for the lowest filling of the orbitals, with its SCF unconverged (74 atoms, 9 k-points, spin-polarised, light settings): 6.7 min on 4 vCPUs (AMD EPYC).", "r²SCAN+U single point with band energies (74 atoms, 144 k-points, bands at 113 k-points, spin-polarised): 12 s on one H100 GPU.", "r²SCAN+U single point with band energies (74 atoms, 144 k-points, bands at 5 k-points, spin-polarised): 2.5 min on 16 vCPUs (Intel Xeon 6975P-C).", "Together these used 46 vCPU-hours and 2.1 min of an H100."]}}